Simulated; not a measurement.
{"material": "amorphous SiO₂/largely crystalline HfO₂ with an oxide layer of 75% Sr and 25% Sc", "family": "dipole layers between amorphous silica and largely crystalline hafnia", "design": {"dopant": "Sc", "codopant": "Sr", "share": 75}, "added_cations_1e14_per_cm2": {"Sc": 1.81, "Sr": 5.44}, "method": "Learned potentials made this structure. NEP89 quenched the two films, and PET-MAD relaxed them, and then, with every mass set to 25 u, melted the middle of the stack at 5000 K, held it at 3200 K for 4.5 ps, cooled it to 1400 K in 9 ps and then to 100 K, and relaxed it. r²SCAN at 500 eV (PAW, Γ point, dipole correction) then relaxed it for up to 12 steps, towards 0.12 eV/Å. Atoms tagged 0 stayed where the potentials put them, and those tagged 2 moved as one body. The undoped stacks' and crystalline oxides' values were calculated beforehand in the DFT code, with the same PAW files. A threshold shift is the vacuum step of a blank, which is the same stack with a layer of HfO₂, less this stack's.", "check_against_measurements": "This method missed its check: for six elements, differences between mean shifts were 0.32 V off, where 0.25 was allowed and predicting no change gives 0.44. That supports a large change's direction, and not its size. The other quantities are unchecked. Measured with Sc alone, in other stacks: −0.05 V for a whole film of its oxide, with fixed charge taken out (Adachi et al., ECS Transactions 11(4), 157, 2007). Measured with Sr alone, in other stacks: the most negative of five caps of unknown dose (Kirsch et al., Applied Physics Letters, 2008), whose shifts were 0.25 to 0.6 V in size (Sivasubramani et al., VLSI Symposium 2007).", "limits": "There is no silicon channel, gate metal or fixed charge, and the layer was put at the interface by hand. The potentials have no explicit long-range electrostatics. PET-MAD's energies favour large dipoles more than r²SCAN's do, so it probably exaggerates differences between layers. The slab's free faces can set its gap. The melt's height is fixed by an assumed volume for each oxide, which the added thickness mostly repeats.", "note": "This is one small glass. Its step scatters from glass to glass by 0.6 to 1.2 V, depending on the layer, so only the mean of many is a prediction. A state's shares are as the DFT code divides it among the atoms, and another division would give other shares.", "zero_of_the_shifts": "The blank only adds HfO₂ to HfO₂, which should shift nothing, yet its vacuum step lies 0.26 ± 0.05 V from that of the stack with no layer, for an unknown cause. So the zero of these shifts is unsure by about that much, and those from the blank were mostly more negative than the measured ones.", "threshold_shift_of_all_cells_V": {"mean": -0.955, "standard_error": 0.077, "cells": 127, "mean_from_the_stack_with_no_layer": -0.691}, "r2SCAN": {"vacuum_step_hafnia_less_silica_eV": -0.362, "slab_gap_eV": 4.267, "highest_filled_state_shares": {"O": 0.94, "Si": 0.0, "Hf": 0.03, "Sr": 0.01, "Sc": 0.01}, "lowest_empty_state_shares": {"O": 0.65, "Si": 0.16, "Hf": 0.07, "Sr": 0.09, "Sc": 0.03}, "threshold_shift_V": -0.99, "largest_force_left_eV_per_angstrom": 0.096, "dopants": {"Sc": {"effective_coordination_number": 4.64, "oxygen_bond_angstrom": 2.081, "share_of_its_oxygens_on_Si": 0.27, "share_of_its_oxygens_on_Hf": 0.73}, "Sr": {"effective_coordination_number": 4.78, "oxygen_bond_angstrom": 2.517, "share_of_its_oxygens_on_Si": 0.31, "share_of_its_oxygens_on_Hf": 0.77}}, "Si_O_Si_bridges": 44, "oxygens_on_one_Si": 8, "O_O_bonds": 0}, "structure_from_the_learned_potentials": {"cell_angstrom": [10.5, 10.5, 29.0], "elements": "O O O O Si O O Si O Si O Si O O O O O Si Si O O Si Si Si O Si O O O Si O O O Si Si O O O Si O Si O O Si O Si O O Si O O O O O Si O O O O O O Si O Si Si O O O Si O O Si O O Hf O O O O O Hf O Hf Hf O O O Hf Hf O Hf Hf O O Hf Hf O O O O O O O O O Hf O O Hf Hf O O O O O O O Hf O O O Hf Hf Hf O Hf Hf O O O Hf O O O Hf O O O Hf O Hf O Hf O Sr O O O O Sr O Sr O O O Sr Sc Sr Sc Sr O", "tags": "11101010110011101010101001111111010100000111000000000001100111001111000111221212221211212222211111112212122121221211212111211122221221122111212211111111111111111", "positions_angstrom": [[3.732, 5.327, 12.067], [7.842, 8.032, 10.064], [9.829, 1.973, 12.076], [5.884, 2.443, 5.691], [0.744, 1.372, 11.658], [0.564, 1.267, 5.606], [8.256, 3.909, 12.321], [8.22, 1.629, 8.491], [8.876, 5.834, 9.109], [4.252, 5.084, 10.582], [4.979, 0.571, 7.456], [3.121, 4.092, 7.874], [10.416, 3.828, 14.244], [0.574, 8.699, 10.311], [3.081, 2.768, 14.497], [8.508, 2.124, 5.452], [9.457, 6.489, 11.512], [9.2, 8.319, 6.068], [1.456, 7.862, 9.224], [8.0, 7.351, 5.462], [5.608, 0.999, 10.017], [5.835, 0.018, 8.71], [8.298, 7.691, 11.64], [1.862, 1.843, 8.968], [3.276, 1.653, 5.822], [4.455, 7.687, 9.257], [8.36, 2.243, 9.994], [3.272, 4.882, 9.29], [1.94, 2.182, 12.368], [3.162, 1.672, 13.346], [10.207, 4.142, 10.571], [0.909, 6.335, 9.538], [7.012, 6.582, 7.739], [10.045, 5.713, 10.192], [3.934, 6.487, 6.361], [2.98, 8.085, 9.828], [9.583, 1.3, 7.688], [5.411, 6.386, 5.666], [4.66, 1.943, 6.641], [0.157, 7.94, 5.419], [6.974, 6.236, 6.138], [5.996, 3.724, 17.617], [3.205, 1.923, 9.888], [9.093, 3.09, 11.171], [1.915, 0.639, 7.877], [9.534, 1.0, 6.084], [1.792, 3.168, 8.006], [2.84, 7.321, 5.502], [8.152, 7.243, 8.7], [7.395, 0.229, 8.303], [2.162, 9.77, 5.616], [4.149, 7.168, 7.802], [7.429, 4.682, 5.82], [3.195, 5.057, 6.586], [1.643, 8.293, 5.999], [4.447, 1.647, 12.269], [5.084, 6.493, 10.179], [9.048, 9.944, 5.817], [7.467, 2.858, 7.733], [7.006, 7.477, 12.55], [5.125, 3.651, 10.637], [8.86, 3.734, 13.927], [4.41, 3.12, 7.73], [1.981, 0.748, 6.231], [4.604, 2.095, 10.686], [0.722, 1.524, 10.039], [5.393, 9.023, 9.18], [0.923, 10.388, 12.19], [7.337, 3.072, 6.125], [9.196, 7.953, 7.671], [1.437, 8.235, 7.596], [0.39, 8.87, 11.957], [8.341, 2.25, 14.321], [0.46, 8.578, 19.88], [2.194, 0.557, 23.153], [0.441, 6.956, 23.577], [8.046, 4.882, 14.753], [2.197, 9.804, 21.569], [3.692, 0.348, 19.094], [5.695, 9.811, 21.565], [9.193, 0.558, 23.151], [5.694, 7.284, 21.766], [9.719, 10.394, 19.528], [5.694, 0.561, 23.15], [7.306, 8.422, 19.914], [1.043, 0.5, 19.008], [5.694, 2.034, 21.76], [7.247, 2.058, 18.13], [7.445, 8.398, 22.049], [7.445, 4.515, 23.522], [5.694, 5.81, 23.154], [0.446, 3.143, 22.051], [3.945, 4.514, 23.526], [0.657, 3.247, 19.875], [8.753, 7.326, 18.826], [6.572, 1.58, 14.993], [9.095, 9.267, 18.099], [4.387, 5.866, 18.533], [2.494, 2.757, 17.436], [3.986, 3.307, 19.911], [0.444, 4.513, 23.522], [9.195, 7.279, 21.756], [3.792, 8.244, 15.107], [7.447, 6.958, 23.576], [7.796, 1.046, 16.504], [7.445, 3.148, 22.048], [2.194, 7.276, 21.763], [10.072, 5.838, 19.144], [3.943, 8.396, 22.053], [9.342, 3.987, 19.358], [7.444, 9.765, 23.524], [0.443, 9.763, 23.52], [7.399, 3.352, 19.92], [2.194, 2.026, 21.761], [9.136, 1.694, 18.86], [3.85, 8.435, 19.961], [3.942, 6.956, 23.581], [5.627, 4.651, 19.404], [9.195, 2.029, 21.762], [3.283, 5.233, 15.808], [0.033, 10.125, 15.233], [2.504, 2.021, 19.191], [3.944, 3.147, 22.051], [4.04, 6.817, 16.692], [5.973, 10.194, 14.586], [2.294, 9.276, 18.814], [2.194, 5.807, 23.154], [5.694, 4.562, 21.567], [3.944, 1.706, 23.577], [3.946, 9.765, 23.526], [4.372, 10.042, 16.121], [7.443, 1.708, 23.575], [9.192, 9.807, 21.566], [6.526, 0.661, 19.214], [5.548, 9.503, 19.415], [9.195, 4.556, 21.565], [0.444, 1.704, 23.58], [8.729, 3.77, 17.433], [7.45, 5.312, 16.67], [5.875, 6.243, 15.927], [9.194, 5.809, 23.148], [3.138, 0.169, 13.989], [0.445, 8.393, 22.048], [2.196, 4.555, 21.57], [4.871, 8.878, 12.942], [8.545, 6.971, 16.879], [2.399, 7.562, 17.748], [5.664, 3.302, 14.781], [2.49, 10.006, 16.746], [8.406, 9.156, 15.726], [9.259, 8.89, 12.215], [2.03, 5.822, 19.455], [7.31, 5.799, 18.846], [5.208, 8.857, 17.48], [1.234, 8.063, 13.074], [5.998, 5.26, 13.459], [1.678, 9.356, 14.8], [1.954, 4.932, 13.744], [4.084, 3.328, 16.178], [10.351, 1.902, 16.138], [5.081, 1.4, 16.489]]}, "structure_after_r2SCAN": {"cell_angstrom": [10.5, 10.5, 29.0], "elements": "O O O O Si O O Si O Si O Si O O O O O Si Si O O Si Si Si O Si O O O Si O O O Si Si O O O Si O Si O O Si O Si O O Si O O O O O Si O O O O O O Si O Si Si O O O Si O O Si O O Hf O O O O O Hf O Hf Hf O O O Hf Hf O Hf Hf O O Hf Hf O O O O O O O O O Hf O O Hf Hf O O O O O O O Hf O O O Hf Hf Hf O Hf Hf O O O Hf O O O Hf O O O Hf O Hf O Hf O Sr O O O O Sr O Sr O O O Sr Sc Sr Sc Sr O", "tags": "11101010110011101010101001111111010100000111000000000001100111001111000111221212221211212222211111112212122121221211212111211122221221122111212211111111111111111", "positions_angstrom": [[3.735, 5.352, 11.975], [7.869, 8.081, 10.029], [9.825, 1.981, 12.028], [5.884, 2.443, 5.691], [0.75, 1.391, 11.628], [0.564, 1.267, 5.606], [8.26, 4.025, 12.108], [8.22, 1.629, 8.491], [8.877, 5.841, 9.101], [4.28, 5.1, 10.516], [4.979, 0.571, 7.456], [3.121, 4.092, 7.874], [10.471, 4.12, 13.913], [0.582, 8.748, 10.256], [3.08, 3.026, 14.339], [8.508, 2.124, 5.452], [9.475, 6.54, 11.474], [9.2, 8.319, 6.068], [1.467, 7.874, 9.215], [8.0, 7.351, 5.462], [5.611, 0.999, 10.012], [5.835, 0.018, 8.71], [8.337, 7.762, 11.6], [1.862, 1.843, 8.968], [3.276, 1.653, 5.822], [4.462, 7.691, 9.249], [8.368, 2.227, 9.975], [3.265, 4.919, 9.256], [1.939, 2.242, 12.264], [3.181, 1.879, 13.257], [10.263, 4.144, 10.482], [0.918, 6.358, 9.528], [7.012, 6.582, 7.739], [10.057, 5.722, 10.173], [3.934, 6.487, 6.361], [2.993, 8.092, 9.824], [9.583, 1.3, 7.688], [5.411, 6.386, 5.666], [4.66, 1.943, 6.641], [0.157, 7.94, 5.419], [6.974, 6.236, 6.138], [6.153, 3.922, 17.246], [3.22, 1.926, 9.851], [9.134, 3.113, 11.095], [1.915, 0.639, 7.877], [9.534, 1.0, 6.084], [1.792, 3.168, 8.006], [2.84, 7.321, 5.502], [8.152, 7.243, 8.7], [7.395, 0.229, 8.303], [2.162, 9.77, 5.616], [4.149, 7.168, 7.802], [7.429, 4.682, 5.82], [3.195, 5.057, 6.586], [1.643, 8.293, 5.999], [4.475, 1.781, 12.202], [5.128, 6.504, 10.139], [9.048, 9.944, 5.817], [7.467, 2.858, 7.733], [7.023, 7.641, 12.482], [5.164, 3.69, 10.498], [8.904, 4.028, 13.691], [4.41, 3.12, 7.73], [1.981, 0.748, 6.231], [4.627, 2.153, 10.617], [0.71, 1.511, 10.008], [5.396, 9.03, 9.179], [1.0, 10.406, 12.147], [7.337, 3.072, 6.125], [9.196, 7.953, 7.671], [1.437, 8.235, 7.596], [0.429, 8.901, 11.902], [8.425, 2.565, 14.185], [0.502, 8.656, 19.455], [2.346, 0.651, 22.732], [0.594, 7.05, 23.156], [8.108, 5.217, 14.437], [2.349, 9.898, 21.148], [3.858, 0.489, 18.687], [5.847, 9.905, 21.144], [9.345, 0.653, 22.73], [5.846, 7.378, 21.345], [9.81, 10.606, 19.147], [5.846, 0.655, 22.728], [7.478, 8.535, 19.502], [1.184, 0.628, 18.744], [5.846, 2.128, 21.338], [7.36, 2.202, 17.737], [7.597, 8.492, 21.628], [7.597, 4.61, 23.101], [5.846, 5.905, 22.733], [0.598, 3.238, 21.63], [4.097, 4.609, 23.104], [0.799, 3.356, 19.478], [9.08, 7.524, 18.523], [6.64, 1.78, 14.658], [9.232, 9.471, 17.726], [4.616, 6.069, 18.208], [2.633, 3.032, 17.16], [4.152, 3.449, 19.504], [0.596, 4.608, 23.101], [9.347, 7.373, 21.335], [3.905, 8.459, 14.812], [7.599, 7.052, 23.155], [7.864, 1.14, 16.138], [7.597, 3.242, 21.627], [2.346, 7.371, 21.342], [10.317, 5.923, 18.71], [4.095, 8.49, 21.632], [9.486, 4.132, 18.953], [7.597, 9.86, 23.103], [0.595, 9.857, 23.098], [7.544, 3.453, 19.515], [2.346, 2.121, 21.34], [9.303, 1.874, 18.376], [4.036, 8.578, 19.557], [4.094, 7.051, 23.16], [5.837, 4.823, 19.042], [9.347, 2.124, 21.34], [3.56, 5.497, 15.495], [0.07, 10.269, 14.95], [2.651, 2.141, 18.842], [4.096, 3.241, 21.63], [4.26, 7.093, 16.421], [6.015, 10.407, 14.261], [2.412, 9.386, 18.533], [2.346, 5.901, 22.733], [5.846, 4.656, 21.146], [4.096, 1.801, 23.156], [4.098, 9.859, 23.105], [4.429, 10.29, 15.831], [7.595, 1.802, 23.153], [9.344, 9.901, 21.145], [6.781, 0.769, 18.874], [5.74, 9.64, 19.024], [9.347, 4.65, 21.144], [0.596, 1.799, 23.159], [8.854, 3.926, 17.02], [7.662, 5.553, 16.405], [6.102, 6.556, 15.704], [9.346, 5.904, 22.727], [3.181, 0.389, 13.923], [0.597, 8.487, 21.627], [2.348, 4.65, 21.149], [4.926, 9.126, 12.672], [8.839, 7.14, 16.588], [2.527, 7.695, 17.43], [5.72, 3.489, 14.454], [2.553, 10.147, 16.499], [8.42, 9.274, 15.402], [9.304, 8.956, 12.164], [2.238, 5.709, 18.935], [7.594, 5.919, 18.561], [5.368, 9.043, 17.084], [1.272, 8.052, 12.979], [5.906, 5.576, 13.403], [1.726, 9.492, 14.644], [1.965, 5.327, 13.637], [4.241, 3.577, 15.925], [10.36, 2.082, 15.789], [5.228, 1.616, 16.204]]}, "run_times": ["melt and quench of 2 cells with the learned potential PET-MAD, 64 runs (161 atoms): 1,983 to 5,101 s each on 4 vCPUs (AMD EPYC, Intel Xeon).", "r²SCAN relaxation, 127 runs (161 atoms): 94 to 748 s each on 16 vCPUs (AMD EPYC, Intel Xeon).", "HSE06 single point, 4 runs (161 atoms): 388 to 964 s each on 16 vCPUs (AMD EPYC, Intel Xeon)."]}